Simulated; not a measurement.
{"step": "cyclo[CH2CHCHCHCHCH]* → C6H6* + H*", "abbreviations": {"C6H6": "benzene, C6H6"}, "face": "C54-TiSi₂(111)", "about": "Part of a network of reactions for the thermal atomic layer deposition of TiSi2 on itself. The slab was cut from the crystal at rev-vdW-DF2's lattice (a = 4.805, b = 8.267, c = 8.541 Å), and is 6.9 Å thick, with its lowest 42% of atoms held and Si outermost. In rev-vdW-DF2 it had the lowest surface energy of 26 endings of 9 low-index faces that aren't polar, each in its smallest cell, at chemical potentials midway between those of the film's equilibria with its two neighbouring solids. In rev-vdW-DF2's tests of this slab with Cl, CO and an adatom, a finer k-mesh than the energies' moved an energy of adsorption by up to 0.01 eV (1.1%), a wider cell (where the site was the same) by 0.006 eV (0.5%), and more held layers by 0.04 eV (3.5%), where the percentages are of those energies' mean size. The film is taken to be this form of the crystal, though it may grow in another, or be amorphous.", "method": "Plane-wave PAW DFT in our DFT code. rev-vdW-DF2 made the structures and vibrations, from starts that learned potentials proposed, and r²SCAN+rVV10, optB88-vdW and RPBE are single points on those structures. optB88-vdW is close kin to rev-vdW-DF2, so their agreement shows little, and RPBE has no dispersion, so it binds large fragments too weakly. A star marks what is adsorbed. Each fragment is alone in its cell on a clean face, where a film that grows is crowded and rough. Energies are electronic, with no zero-point energy unless they say so. The slab is Ti24Si48, with its lowest 30 atoms held, in a cell of 1.36 nm² by 25 Å, with a dipole correction. Its k-mesh is 2×2 shifted for structures and 3×3 for energies, which are extrapolated from a Gaussian smearing of 0.2 eV. Each energy had a search for lower electronic states. rev-vdW-DF2's also tested for a magnet, and the other methods have spin only where it found one. Wavenumbers are with the slab held still, so by the reduced mass the stretch of a bond to one of its atoms is too low, by up to about half where that atom is much the lighter. Reactants and products are each at their lowest found, and apart, from runs that aren't among those timed here. Atoms count as bonded within 1.22 times the sum of their covalent radii plus 0.1 Å, and hollows of different stacking aren't told apart.", "search": "The learned potential PET-MAD began 18 scans and 40 guesses with the bonds half made, and refined the lowest, which it also tried at 24 other places. Another learned potential climbed from 32 copies of the lowest tops. DFT tried 5 of the lowest paths, and a lower one may exist. Moves between sites and conformers are taken to be faster than the step. One calculator jumped between all these structures, which is the likely cause of any warning on its trajectory's energy.", "known_errors": ["Against 15 barriers of small molecules on Ru, Rh, Ir and NiAl, derived from measurements (three are those of functionals that match molecular beams, one of them RPBE), the mean absolute error was 0.41 eV (46% of the mean size) in rev-vdW-DF2, 0.50 (55%) in r²SCAN+rVV10, 0.35 (39%) in optB88-vdW and 0.16 (18%) in RPBE. On average rev-vdW-DF2 put the 7 from the gas 0.56 eV (77%) too low, the 5 splittings on the surface 0.29 eV (31%) too low and the 3 recombinations 0.28 eV (22%) too high. In rev-vdW-DF2, 29 differences between them of over 0.2 eV (0.87 on average) were 58% off, and 86% had the right sign. So rev-vdW-DF2 missed our pass mark (0.2 eV and 25%, with differences under 50% off and 85% right in sign). RPBE met it. Trends between faces are barely tested. No measured case had a halogen, a precursor or a large ligand, or was on Mo or a silicide.", "A random 162 steps were searched again on PET-MAD alone, about three times as hard and from another seed. In rev-vdW-DF2 its top was over 0.1 eV lower (about 14% of a typical barrier) in 24, and that much higher in 11. Only 10 of the lower ones were converged saddles that lead to the products, and those were at most 0.5 eV lower.", "As a test of the program alone, VASP made r²SCAN+rVV10 single points on the same structures for 1099 steps of smaller fragments without spin. Its barriers differed from our DFT code's by a mean 0.004 eV (0.6% of their mean size), and by at most 0.03."], "outcome": "The top is a saddle that was converged on DFT's forces, with a negative curvature along its mode. DFT relaxations from its two sides gave the structures before and after it. Those could stop at 0.05 eV/Å, so either may be a shelf and no true minimum.", "top_above_the_reactants_eV": {"rev-vdW-DF2": 0.54, "r²SCAN+rVV10": 0.59, "optB88-vdW": 0.55, "RPBE": 0.5, "range": "0.09 eV, 17% of their mean size (0.05 eV without RPBE)"}, "reaction_energy_eV": {"rev-vdW-DF2": -0.54, "r²SCAN+rVV10": -0.55, "optB88-vdW": -0.62, "RPBE": -0.78, "range": "0.24 eV, 39% of their mean size (0.08 eV without RPBE)", "signs": "agree"}, "rates": {"about": "By transition-state theory, at kT/h over the highest in free energy of the top and the two sides, with no tunnelling, diffusion or count of equivalent paths. Where two fragments meet, a constant is per site, and is to be multiplied by both coverages. The adsorbate's atoms vibrate harmonically on a rigid slab, with imaginary modes and those under 50 cm⁻¹ raised to that, which understates the entropy of what is loosely bound.", "°C": [200, 300, 400], "forward": {"rev-vdW-DF2_zero_point_change_to_the_top_eV": -0.18, "rev-vdW-DF2_prefactor_over_the_top_at_300_°C_per_s": "2.2e+13", "log10_rate_constant_per_s": {"rev-vdW-DF2": [9.4, 10.2, 10.7], "r²SCAN+rVV10": [8.9, 9.7, 10.3], "optB88-vdW": [9.3, 10.1, 10.6], "RPBE": [9.8, 10.5, 11.0], "range": [0.9, 0.8, 0.7], "range_without_RPBE": [0.5, 0.5, 0.4]}}, "backward": {"rev-vdW-DF2_zero_point_change_to_the_top_eV": -0.09, "rev-vdW-DF2_prefactor_over_the_top_at_300_°C_per_s": "1.3e+12", "log10_rate_constant_per_s": {"rev-vdW-DF2": [1.5, 3.4, 4.7], "r²SCAN+rVV10": [0.9, 2.9, 4.3], "optB88-vdW": [0.5, 2.6, 4.1], "RPBE": [-0.7, 1.6, 3.2], "range": [2.2, 1.8, 1.5], "range_without_RPBE": [1.0, 0.8, 0.6]}}}, "in_rev-vdW-DF2": {"apart": {"cyclo[CH2CHCHCHCHCH]*": "C to 1 Si", "C6H6*": "no bond to the slab", "H*": "H to 1 Si and 1 Ti"}, "along_the_path": {"before": {"eV_against_the_top_on_the_structures_mesh": -0.39, "parting_C7–H8_Å": 1.11, "bonded": "C to 1 Si"}, "top": {"eV_against_the_top_on_the_structures_mesh": 0.0, "parting_C7–H8_Å": 1.42, "bonded": "C to 1 Si; H to 1 Ti"}, "after": {"eV_against_the_top_on_the_structures_mesh": -1.02, "parting_C7–H8_Å": 2.79, "bonded": "H to 1 Si and 1 Ti"}}, "at_the_top": {"bonds_to_the_slab_Å": {"C1–Si(s)": [2.33], "H8–Ti(s)": [2.12]}, "own_bonds_Å": {"C1–C3": 1.44, "C3–C5": 1.37, "C5–C7": 1.45, "C7–C10": 1.45, "C1–C12": 1.44, "C10–C12": 1.36}, "bader_charge_e": -0.23, "bader_charges_e": {"C1": -0.19, "C3": -0.03, "C5": -0.02, "C7": -0.04, "C10": -0.02, "C12": -0.01}, "work_function_eV": {"clean": 4.68, "with_it": 4.33}, "d_band_centre_of_the_bonded_atoms_when_clean_eV": 1.13, "largest_move_of_a_slab_atom_Å": 0.12, "wavenumbers_cm-1": "926i 46 65 71 106 160 196 383 420 529 587 589 692 735 796 871 892 934 935 952 965 1001 1012 1120 1135 1159 1221 1318 1324 1411 1447 1494 1587 3020 3063 3080 3083 3095 3099", "structure_Å": "C1 0.00 0.00 2.44; H2 -1.00 -0.42 2.58; C3 1.13 -0.88 2.53; H4 0.96 -1.96 2.58; C5 2.40 -0.37 2.50; H6 3.27 -1.02 2.51; C7 2.57 1.05 2.29; H8 2.60 1.13 0.87; H9 3.58 1.45 2.42; C10 1.47 1.90 2.72; H11 1.66 2.96 2.91; C12 0.21 1.38 2.77; H13 -0.65 2.01 3.00; Si(s) -0.01 0.01 0.11; Ti(s) 1.64 1.68 -0.94"}}, "run_times": ["a search for a fragment's poses with the learned potential PET-MAD (85 atoms): 463 s on 16 vCPUs (AMD EPYC).", "a search for a step's saddles with the learned potential PET-MAD (85 atoms): 1,721 s on 16 vCPUs (AMD EPYC).", "rev-vdW-DF2 search for a saddle and its ends in our DFT code, with the learned potential PET-MAD choosing the steps, 2 runs (85 atoms): 367 to 707 s each on 16 vCPUs (AMD EPYC).", "rev-vdW-DF2 relaxation of a slab in our DFT code (72 atoms): 25 s on 16 vCPUs (AMD EPYC).", "rev-vdW-DF2 single point on a slab in our DFT code, with a search for lower electronic states, 3 runs (72 to 85 atoms): 14 to 272 s each on 16 vCPUs (AMD EPYC).", "r²SCAN+rVV10 single point on a slab in our DFT code, with a search for lower electronic states, 2 runs (72 to 85 atoms): 85 to 103 s each on 16 vCPUs (AMD EPYC).", "optB88-vdW single point on a slab in our DFT code, with a search for lower electronic states, 2 runs (72 to 85 atoms): 27 to 66 s each on 16 vCPUs (AMD EPYC).", "RPBE single point on a slab in our DFT code, with a search for lower electronic states, 2 runs (72 to 85 atoms): 19 to 26 s each on 16 vCPUs (AMD EPYC).", "searches for saddles and their ends with a learned potential, and not DFT (85 atoms): 24 s on one shared H100.", "rev-vdW-DF2 force constants of an adsorbate by finite differences in our DFT code, 3 runs (85 atoms): 369 to 458 s each on 16 vCPUs (AMD EPYC)."]}